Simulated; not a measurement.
{"formula": "CuI", "space_group": "F-43m", "property": "the electronic and static permittivities, Born charges and optical vibrations at Γ", "method": {"name": "the dielectric response, starting from the crystal as relaxed in r²SCANh", "program": "our DFT code", "run_in": "r²SCANh", "as_run": ["Our DFT code calculated the response to a field and the vibrations at Γ by perturbation theory in r²SCANh, for the relaxed crystal."], "by_quantity": ["birefringence: r²SCANh, of the electrons alone, at long wavelengths; in size", "refractive index: r²SCANh, of the electrons alone, at long wavelengths"], "in_general": "Perturbation theory gives the electronic permittivity and, except in most magnets, the Born charges. Where it can't take the ground state's functional, another stands in. Harmonic vibrations give the ions' part. Against measurements, r²SCAN's electronic permittivity was typically 5% off (HSE06's 2%), at worst 31% high or 66% low, and the top frequency 3%. Across 120 crystals, r²SCAN's static permittivity was typically 4% off below 20, and 21% above. Our DFT code gives the electrons' response and force constants. A repeat uses VASP. Our own scripts take slopes where runs give only forces or Berry phases, impose symmetry and sum rules, find the modes, and apply Gonze and Lee's formulas."}, "notes": ["Our DFT code calculated the response to a field and the vibrations at Γ by perturbation theory in r²SCANh, for the relaxed crystal."], "values": {"electronic_permittivity": 5.17, "static_permittivity": 6.6, "refractive_index": 2.273, "birefringence": 0, "lowest_optical_vibration_at_Γ_in_cm⁻¹": 128, "highest_vibration_at_Γ_without_the_longitudinal_shift_in_cm⁻¹": 128, "highest_vibration_at_Γ_with_the_longitudinal_shift_in_cm⁻¹": 144}, "structure": {"cell": {"a": 6.04}, "sites": [["Cu", "4a", 0, 0, 0], ["I", "4c", 0.25, 0.25, 0.25]], "relaxed_in": "r²SCANh", "starting_structure": "a measured one from the Crystallography Open Database"}, "notes_on_the_results": {"notes": ["Electronic permittivity ε∞, with the ions held: 5.17. Well below the gap and above the vibrations, the mean gives a refractive index of 2.273.", "Born charges in e, as means over directions: Cu +1.05, I −1.05.", "Static permittivity, with the ions free and the cell held: 6.59. The ions' part comes from the vibration at 128 cm⁻¹, whose kinetic energy is 67% Cu and 33% I.", "Optical vibrations at Γ, without the longitudinal shift, in cm⁻¹: 128* (×3). Those marked * are infrared-active. With the field that a long polar wave brings, the highest frequency in any direction is 144 cm⁻¹."]}, "run_times": {"this_calculation": ["Our DFT code, r²SCANh DFPT Γ-point phonons with their ground state (2 atoms, 7×7×7 k-mesh): 53 s on 16 vCPUs (Intel Xeon).", "Our DFT code, r²SCANh single point (2 atoms, 4×4×4 k-mesh): 5 s on 16 vCPUs (Intel Xeon).", "Our DFT code, r²SCANh DFPT permittivity and Born charges with their ground state, 2 runs (2 atoms): 16 s (4×4×4 k-mesh) and 47 s (7×7×7 k-mesh) on 16 vCPUs (Intel Xeon).", "Together these used 32 vCPU-minutes."]}}